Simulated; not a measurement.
{"formula": "Li2SnP2O7", "space_group": "P-1", "property": "effective masses", "method": {"name": "r²SCAN without spin–orbit coupling or phonons, as the bare bands' conductivity masses, averaged over each edge's carriers at 300 K", "program": "The DFT code and BoltzTraP2 26.3.1", "known_error": "We have no test on bands as narrow as its holes', whose masses depend strongly on the functional, and whose real carriers often hop as small polarons, while in our tests the electrons' masses of 12 semiconductors were 8% off HSE06's."}, "notes": ["A carrier's mass is the harmonic mean over directions.", "The distance to the next band is the least at one k-point, among the states within 0.1 eV of the edge.", "Spin–orbit coupling on its heavy atoms can change the masses markedly.", "Coordinates of k are in the reciprocal axes of the conventional cell.", "The remaining notes are on the crystal's structure and ground state.", "The gap in r²SCAN is typically 20 to 30% too narrow, by our tests."], "caution": "Some of these results are doubtful; see the notes after them.", "values": {"electron_mass_mₑ": 1.0, "electron_masses_by_direction_mₑ": {"at 12° from [1−10]": 0.77, "at 10° from [10−1]": 0.93, "at 7° from [111]": 1.6}, "electron_density_of_states_mass_mₑ": 1.0, "effective_density_of_conduction_states_at_300_K_per_cm3": 2.5e+19, "conduction_bottom_at": "zone-boundary point k = (0, 0.5, −0.5)", "distance_to_the_next_conduction_band_eV": 0.33, "hole_mass_mₑ": 9.6, "hole_masses_by_direction_mₑ": {"at 9° from b": 4.3, "at 11° from the normal to the ab plane": 20, "at 12° from the normal to the bc plane": 31}, "hole_density_of_states_mass_mₑ": 13, "effective_density_of_valence_states_at_300_K_per_cm3": 1.1e+21, "valence_top_at": "near k = (0.22, 0.43, 0.07)", "distance_to_the_next_valence_band_eV": 0.05}, "structure": {"cell": {"a": 5.139, "b": 7.525, "c": 8.542, "alpha": 114.03, "beta": 91.87, "gamma": 88.43}, "sites": [["Li", "2i", 0.1755, 0.1556, 0.0982], ["Li", "2i", 0.1915, 0.1346, 0.5011], ["Sn", "2i", 0.2637, 0.7279, 0.1887], ["P", "2i", 0.2862, 0.5597, 0.7874], ["P", "2i", 0.3177, 0.8832, 0.7011], ["O", "2i", -0.0032, 0.407, 0.1685], ["O", "2i", 0.1644, 0.9744, 0.8626], ["O", "2i", 0.1857, 0.8996, 0.5462], ["O", "2i", 0.3444, 0.651, 0.6524], ["O", "2i", 0.3649, 0.3428, 0.6974], ["O", "2i", 0.3962, 0.0511, 0.2777], ["O", "2i", 0.4708, 0.6593, 0.9431]], "relaxed_in": "r²SCAN", "starting_structure": "a calculated one from the Materials Project"}, "ground_state": {"method": "r²SCAN", "program": "dft", "energy_above_hull_meV_per_atom": 29, "magnetic_order": "none"}, "notes_on_the_results": {"notes": ["HSE06 puts the valence top at zone-boundary point k = (0.5, 0.5, 0), so the holes' masses may differ from these.", "The remaining notes are on the crystal's structure and ground state.", "Another structure of this formula, one from the Materials Project in space group C2/c, lies 10 meV per atom below the crystal."]}, "run_times": {"this_property": ["r²SCAN single point with band energies, 5 runs (24 atoms, 36 k-points): from 16 s (bands at 266 k-points) to 35 s (bands at 320 k-points) on 16 vCPUs (Intel Xeon), summing to 2.0 min.", "r²SCAN single point with band energies (24 atoms, 36 k-points, bands at 1 k-point): 36 s on 4 vCPUs (Intel Xeon).", "BoltzTraP2, band interpolation and Boltzmann transport (24 atoms, 4 bands, 603 irreducible k-points): 6 s on 4 vCPUs (AMD EPYC).", "Together these used 35 vCPU-minutes."]}}